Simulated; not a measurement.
{"formula": "Ba4SrTe5", "space_group": "I4/mmm", "property": "orbital make-up of the electronic states", "method": {"name": "r²SCAN+rVV10, with Löwdin's projections of the states", "program": "our DFT code", "known_error": "In our tests on 61 crystals, our DFT code and VASP agreed within 0.05 eV on a centre and 1 point on a share nine times in ten, but another choice of orbitals often changes a share by 10 to 60% of itself, and typically moves a centre by 0.1 eV, or by 0.3 for an early metal's d and 0.7 for a metal's p."}, "notes": ["Our DFT code projects the states on free atoms' orbitals, made orthogonal by Löwdin's method, and our own script averages over energy, so counts and shares are approximate.", "A shell's centre is the mean energy of the middle 80% of its filled states, over all its element's atoms, and its marks are the means around their 10% and 90% points. Its count includes its share of the bonds, so a formally empty shell has one too.", "Energies are from the valence-band top, and states are counted down to −17 eV. A shell may have gaps between its marks, so its centre is a mean and needn't be a level. Weight in a distant band can pull a mark far out, and the centre too.", "The shares of the highest filled and the lowest empty state are means over any states that are degenerate with them. Those within 0.3 eV can differ, since a flatter band nearby can outweigh that state.", "The rest of the states lies in shells that aren't named, such as most elements' outer s, or in no orbital, as between the atoms. Most metals' empty p shells aren't projected on, so their neighbours' counts and shares take in part of that weight.", "The empty d shells of Ba and Sr are projected on for the shares, and not for the counts.", "The d shells of Ba and Sr are wide enough to take in part of the neighbours' states, so their weight in the filled states can be too high.", "These states are calculated without spin–orbit coupling, which would split Ba 5p and Te 5p.", "The remaining notes are on the crystal's structure and ground state.", "The gap in r²SCAN+rVV10 is typically 20 to 30% too narrow, by our tests.", "With spin–orbit coupling a gap in r²SCAN+rVV10 is usually too narrow, so it needn't be nearer the real one than the gap without."], "structure": {"cell": {"a": 4.92, "c": 34.728}, "sites": [["Ba", "4e", 0, 0, 0.199], ["Ba", "4e", 0, 0, 0.4013], ["Sr", "2a", 0, 0, 0], ["Te", "2b", 0, 0, 0.5], ["Te", "4e", 0, 0, 0.0973], ["Te", "4e", 0, 0, 0.3001]], "relaxed_in": "r²SCAN+rVV10", "starting_structure": "a calculated one from the Alexandria database"}, "values": {"filled_shells": {"Ba 5p": {"electrons_per_atom": 6.0, "centre_eV": -12.52, "lower_mark_eV": -12.7, "upper_mark_eV": -12.1}, "Te 5s": {"electrons_per_atom": 1.9, "centre_eV": -9.36, "lower_mark_eV": -10.2, "upper_mark_eV": -9.2}, "Te 5p": {"electrons_per_atom": 5.4, "centre_eV": -1.02, "lower_mark_eV": -1.8, "upper_mark_eV": -0.5}}, "shares_within_0.3_eV_of_the_valence_band_top_percent": {"Te 5p": 91, "Ba 5d": 6, "Sr 4d": 1, "the rest": 2}, "shares_within_0.3_eV_of_the_conduction_band_bottom_percent": {"Ba 5d": 85, "Sr 4d": 9, "Te 5p": 3, "the rest": 3}, "shares_of_the_highest_filled_state_percent": {"Te 5p": 98, "the rest": 2}, "shares_of_the_lowest_empty_state_percent": {"Ba 5d": 92, "Sr 4d": 5, "the rest": 2}}, "ground_state": {"method": "r²SCAN+rVV10", "program": "our DFT code", "energy_above_hull_meV_per_atom": 11, "magnetic_order": "none"}, "notes_on_the_results": {"notes": ["The highest energy at which Ba 5p holds most of the states is −12.32 eV, and the next band begins 2.50 eV above that.", "The remaining notes are on the crystal's structure and ground state.", "Another structure of this formula, one built by analogy with a form of Ba₄CaTe₅, in space group R-3m, lies 6 meV per atom below the crystal."]}, "run_times": {"this_property": ["Our DFT code, r²SCAN+rVV10 single point with density of states, 2 runs (10 atoms, 5×5×5 k-mesh, 12×12×12 k-mesh for the density of states): 43 to 50 s each on 16 vCPUs (AMD EPYC).", "Of these, the runs added for the analysis of the shells (methods run: r²SCAN+rVV10) used 11 vCPU-minutes.", "Of these, the runs added for the analysis of the band edges (methods run: r²SCAN+rVV10) used 13 vCPU-minutes.", "A calculation may also rest on runs that weren't added for it."]}}